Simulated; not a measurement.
{"what": "The passage of one Na atom through monolayer 1H-TaS₂ with no defect.", "series": ["Metals through monolayer 1H-TaS₂ with no defect (the metal changes)", "Na through openings in monolayer 1H-TaS₂ (the opening changes)", "Na through sheets with no defect (the sheet changes)"], "method": "Plane-wave PAW DFT in our DFT code, with a smooth cutoff about 330 eV, Gaussian smearing of 0.1 eV, a dipole correction and a search for lower electronic states at each minimum and top. Structures, and every value that names no other method, are from rev-vdW-DF2 on a shifted 2×2 k-mesh, at its own lattice constant. The values of r²SCAN+rVV10, RPBE are single points at those structures, and not their own minima or saddles. RPBE has no dispersion. In our tests r²SCAN+rVV10 made cells of this sheet magnetic with no guest, which is probably false and makes that method's values noisy. Each value under energies includes the change that rev-vdW-DF2 gave on a shifted 4×4 k-mesh. The periodic cell is neutral, with one guest, and the sheet free-standing, with no substrate, metal film or field. Energies are static, with no zero-point or thermal terms, and with collinear spin and no spin–orbit coupling.", "search": "The learned potential PET-MAD-S 1.6 proposed the structures: it dropped the atom on up to ten spots of each face (or of one, where they're alike) and put it at 16 random places in the sheet, all within 2.5 Å of the cell's middle, and relaxed 7 ways through, of which 3 had their minima relaxed in DFT. The minima and tops given here were then relaxed in rev-vdW-DF2, with every atom free and the cell fixed, the tops by a climbing elastic band. The atom was also dropped on any of the usual sites that those lacked in rev-vdW-DF2 itself. The path is the lowest over all those hops, which may be joined through copies by symmetry. Hops that looked far lower than the highest weren't climbed. No path was tried on which the atom stays behind in place of one of the sheet's, so a lower route may exist. The landings and the path were chosen on the coarser k-mesh. In choosing the deepest minimum, one more within 0.15 eV of the lowest was also compared on the finer one.", "lab_check": "The barriers are unchecked, as we found no measured one for a metal's passage through a known opening. Against related measurements, mostly on supported sheets or bulk crystals, r²SCAN+rVV10 missed two of our marks. Taking a top under the free atom's energy plus 0.3 eV as passable, it gave 4 of 5 reported outcomes (3 of them inferred with DFT's help), but not the only one that was blocked, Au at bilayer silica. For K on graphene it gave a binding 46% (0.46 eV) stronger, and a height just over 7% lower, than those on graphite, against marks of 25% and 7%. It met our marks on 6 bond lengths in graphene's holes (1.2% off on average; 4 are EXAFS fits of N-doped carbon powders) and on adatoms' sites and magnetism (5 of 6 right, but not Co's site).", "known_errors": "The search can miss a lower path or minimum. A second one, with other random starts and twice the effort, moved 5 of 58 random cases' barriers by over 0.1 eV: one down by 0.4 eV (53%), and four up by 8 to 14%. Another learned potential led DFT to a barrier over 0.1 eV lower in 2 of 27 (by 4 to 5%), and to such a deeper minimum in 1 of 28 (by 7% of its binding). Cells about twice as large moved 10 barriers by 0.05 eV on average (1.5% of their mean, but 45% of the smallest), and their binding energies by up to 7%, though the cases that depend most on the k-mesh weren't among them. In 4 cases VASP, on the same structures, differed by up to 0.02 eV in the barrier (at most 8%) and up to 0.13 eV in the binding energy (29% of that one).", "definitions": "A minimum counts if the guest has pulled none of the sheet's atoms from its place, or else only where no other was found. A landing is the lowest such one that an atom dropped from that side relaxed into, which can lie within the sheet, or at which the proposed paths stopped at over 2.1 Å from the middle on that side, if the way from there has the same top. A barrier is the path's top over that landing, so it leaves out the energy to get away again afterwards. The binding energy is the free atom's and the empty sheet's, less that of the deepest minimum that counts, which needn't lie on the path. A height is over the sheet's middle plane, as that lies about the atom. The solid metal is bcc Na.", "empty_sheet": {"cell": "Ta16S32", "unstrained_lattice_constant_A": 3.325, "faces_are_alike": true, "widest_straight_channel_radius_to_the_nuclei_A": 1.92, "cell_moment_muB": {"rev-vdW-DF2": 0.0, "r²SCAN+rVV10": 0.02, "RPBE": 0.05}, "work_function_of_the_upper_face_eV": 6.12}, "free_atom_moment_muB": {"rev-vdW-DF2": 1.0, "r²SCAN+rVV10": 1.0, "RPBE": 1.0}, "energies": {"barrier_from_above_eV": {"rev-vdW-DF2": 5.85, "r²SCAN+rVV10": 6.13, "RPBE": 5.59}, "binding_energy_eV": {"rev-vdW-DF2": 3.02, "r²SCAN+rVV10": 3.09, "RPBE": 2.7}, "top_over_the_free_atom_eV": {"rev-vdW-DF2": 2.83, "r²SCAN+rVV10": 3.04, "RPBE": 2.89}, "deepest_minimum_over_the_solid_metal_eV": {"rev-vdW-DF2": -2.0}, "top_over_the_solid_metal_eV": {"rev-vdW-DF2": 3.85}}, "agreement": {"barrier_from_above": "The 3 functionals span 0.54 eV (9% of rev-vdW-DF2's value), and agree on the sign.", "binding_energy": "The 3 functionals span 0.39 eV (13% of rev-vdW-DF2's value), and agree on the sign.", "top_over_the_free_atom": "The 3 functionals span 0.21 eV (7% of rev-vdW-DF2's value), and agree on the sign."}, "rates": {"about": "log₁₀ of the passages a second of an atom at the upper landing, by Arrhenius's law with an assumed, and not calculated, attempt frequency of 10¹³ per second. It leaves out getting away on the far side, and the atom's leaving by easier ways.", "at_100_C": {"rev-vdW-DF2": -66.0, "r²SCAN+rVV10": -69.8, "RPBE": -62.5, "spread_in_decades": 7.3}, "at_400_C": {"rev-vdW-DF2": -30.8, "r²SCAN+rVV10": -32.9, "RPBE": -28.9, "spread_in_decades": 4.0}}, "landing_from_above": {"height_A": 3.54, "nearest_neighbours_A": {"S": [2.76, 2.76, 2.77], "Ta": [3.57]}, "guest_hirshfeld_moment_muB": 0.0, "guest_bader_charge_e": 0.89, "largest_move_of_a_sheet_atom_A": 0.05, "cell_moment_muB": {"rev-vdW-DF2": 0.0, "r²SCAN+rVV10": 0.37, "RPBE": 0.0}, "work_function_of_the_upper_face_eV": 4.93}, "top_of_the_path": {"height_A": 1.14, "nearest_neighbours_A": {"S": [2.46, 2.46, 2.75, 2.75], "Ta": [3.22, 3.27, 3.32]}, "guest_hirshfeld_moment_muB": 0.0, "guest_bader_charge_e": 0.81, "sheet_bonds_opened": ["S–Ta from 2.48 to 4.21 Å", "S–Ta from 2.48 to 4.77 Å", "S–Ta from 2.48 to 5.39 Å", "S–Ta from 2.47 to 4.73 Å", "S–Ta from 2.48 to 4.55 Å"], "sheet_bonds_made": ["S–Ta from 5.31 to 2.58 Å", "S–Ta from 4.15 to 2.50 Å"], "largest_move_of_a_sheet_atom_A": 3.01, "cell_moment_muB": {"rev-vdW-DF2": 0.0, "r²SCAN+rVV10": 0.19, "RPBE": 0.0}, "work_function_of_the_upper_face_eV": 5.64, "energy_of_bending_the_sheet_alone_eV": 5.8}, "path": {"about": "From above to below, in rev-vdW-DF2, without the finer mesh. Energies count from the landing from above, and the images' include the smearing's entropy.", "steps": [{"minimum_eV": 0.0, "height_A": 3.54, "nearest_neighbours_A": {"S": [2.76, 2.76, 2.77], "Ta": [3.57]}}, {"hop": "not climbed, as it looked far lower than the highest"}, {"minimum_eV": 0.01, "height_A": 3.52, "nearest_neighbours_A": {"S": [2.74, 2.75, 2.76]}}, {"hop": "climbed", "top_eV": 5.9, "images_height_A": [3.52, 3.61, 3.48, 3.41, 1.14, -0.45, -2.64, -3.62, -3.52], "images_eV": [0.01, 0.08, 3.15, 4.92, 5.93, 5.82, 4.35, 1.02, 0.01], "images_cell_moment_muB": [0, 0, 0, 0, 0, 0, 0, 0, 0]}, {"minimum_eV": 0.01, "height_A": -3.52, "nearest_neighbours_A": {"S": [2.74, 2.75, 2.76]}}, {"hop": "not climbed, as it looked far lower than the highest"}, {"minimum_eV": 0.0, "height_A": -3.54, "nearest_neighbours_A": {"S": [2.76, 2.76, 2.77], "Ta": [3.57]}}], "higher_paths_tops_eV": [6.33, 7.64]}, "structures": {"about": "Cartesian positions in Å, from rev-vdW-DF2, of the guest and of 24 of the sheet's atoms about its way.", "cell": [[13.302, 0.0, 0.0], [-6.651, 11.52, 0.0], [0.0, 0.0, 17.0]], "empty": ["Ta 0.00 1.92 0.00", "S 1.66 0.96 1.57", "S 1.66 0.96 -1.57", "Ta -1.66 4.79 0.00", "S 0.00 3.84 1.57", "S 0.00 3.84 -1.57", "Ta 1.66 -0.96 0.00", "S 3.32 -1.92 1.56", "Ta 3.31 1.92 0.00", "Ta 1.65 4.79 0.00", "S 3.32 3.84 1.56", "S 3.32 3.84 -1.56", "S -4.99 0.96 1.57", "S -4.99 0.96 -1.57", "S -3.33 -1.92 1.57", "S -3.33 -1.92 -1.57", "Ta -3.33 1.92 0.00", "S -1.66 0.96 1.57", "S -1.66 0.96 -1.57", "S -3.32 3.84 1.57", "S -3.32 3.84 -1.57", "Ta -1.67 -0.96 0.00", "S 0.00 -1.92 1.57", "S 0.00 -1.92 -1.57"], "landing_from_above": ["Na -0.01 1.93 3.53", "Ta 0.01 1.92 -0.04", "S 1.67 0.95 1.55", "S 1.68 0.95 -1.56", "Ta -1.70 4.81 -0.01", "S 0.00 3.85 1.55", "S 0.00 3.86 -1.55", "Ta 1.65 -0.99 -0.01", "S 3.32 -1.91 1.56", "Ta 3.34 1.95 -0.01", "Ta 1.70 4.80 -0.01", "S 3.32 3.84 1.59", "S 3.33 3.85 -1.58", "S -4.98 0.95 1.57", "S -4.99 0.95 -1.57", "S -3.33 -1.91 1.56", "S -3.34 -1.92 -1.56", "Ta -3.36 1.95 -0.01", "S -1.67 0.96 1.54", "S -1.68 0.95 -1.54", "S -3.32 3.84 1.59", "S -3.33 3.84 -1.59", "Ta -1.65 -1.00 -0.01", "S 0.00 -1.92 1.59", "S 0.00 -1.93 -1.58"], "top_of_the_path": ["Na -0.82 2.64 1.39", "Ta 2.36 1.84 1.87", "S 1.64 0.02 2.98", "S 1.50 1.16 -0.25", "Ta -2.00 4.97 -0.59", "S 1.10 3.71 2.49", "S -0.03 3.86 -0.95", "Ta 1.61 -1.16 0.60", "S 3.50 -2.11 1.67", "Ta 3.66 2.19 -0.70", "Ta 1.83 4.91 0.16", "S 3.69 3.87 1.28", "S 3.18 4.13 -1.89", "S -5.21 1.00 1.38", "S -5.10 0.94 -1.78", "S -3.54 -2.02 1.44", "S -3.38 -1.91 -1.62", "Ta -3.49 1.80 -0.19", "S -2.27 0.70 1.80", "S -1.73 0.98 -1.53", "S -3.29 3.84 1.21", "S -3.47 3.74 -1.95", "Ta -1.88 -0.84 0.07", "S -0.32 -2.04 1.72", "S 0.03 -1.67 -1.31"]}, "run_times": ["relaxation with rev-vdW-DF2 in our DFT code (3 atoms): 9 s on 8 vCPUs (AMD EPYC).", "starting structures, relaxed by the learned potential PET-MAD-S 1.6 (48 atoms): 29 s on 4 vCPUs (AMD EPYC).", "rev-vdW-DF2 relaxations in our DFT code, with searches for lower electronic states, 8 runs (48 to 49 atoms): 63 to 221 s each on 16 vCPUs (AMD EPYC, Intel Xeon).", "a search for resting places and paths, by the learned potential PET-MAD-S 1.6 (49 atoms): 539 s on 8 vCPUs (AMD EPYC).", "rev-vdW-DF2 climbing elastic band in our DFT code, with a search for lower electronic states at its top, 3 runs (49 atoms): 379 to 437 s each on 16 vCPUs (AMD EPYC, Intel Xeon).", "single points in our DFT code, with searches for lower electronic states, by rev-vdW-DF2, r²SCAN+rVV10, RPBE, 5 runs (1 to 49 atoms): 36 to 1,659 s each on 16 vCPUs (AMD EPYC, AMD EPYC 9755, Intel Xeon).", "single points in our DFT code, with searches for lower electronic states, by rev-vdW-DF2 (48 atoms): 71 s on 16 vCPUs (AMD EPYC).", "rev-vdW-DF2 relaxation of the solid metal in our DFT code (1 atoms): 11 s on 8 vCPUs (AMD EPYC)."]}